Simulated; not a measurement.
{"formula": "CeTeCl", "space_group": "P4/nmm", "property": "magnetic ground state among collinear orders", "method": {"name": "r²SCAN+rVV10", "program": "dft", "known_error": "On compounds of Ce, Yb and the actinides in our tests, it told rightly whether a magnet has a net moment or is an antiferromagnet in 29 of 41, and gave moments to 30 of 43 that have no magnetic order."}, "notes": ["The moments are spins alone, and a site's is that within a sphere whose radius is about 0.4 of its atom's shortest bond.", "r²SCAN leaves the 4f electron of trivalent Ce at the Fermi level, which can make an insulator a metal. A partly filled 4f shell has several states in r²SCAN, and a calculation can end in one that is up to 0.1 eV per atom above the lowest.", "The ground state leaves out spin–orbit coupling, which may narrow its gap.", "Beside the open 4f shell of trivalent Ce, Eu or Yb, the gap in r²SCAN+rVV10 usually opens at the 4f levels, and was 4 to 8 times too narrow in our tests on five oxides.", "The moment on Ce is the spin alone, without the orbital moment, which opposes the spin and is usually larger."], "caution": "Some of these results are doubtful; see the notes after them.", "structure": {"origin_choice": 2, "cell": {"a": 4.493, "c": 8.219}, "sites": [["Ce", "2c", 0.25, 0.25, 0.2405], ["Te", "2c", 0.25, 0.25, 0.6381], ["Cl", "2a", 0.75, 0.25, 0]], "relaxed_in": "r²SCAN+rVV10", "starting_structure": "a calculated one from the Materials Project"}, "values": {"magnetic_order": "antiferromagnetic", "kind_of_order_is_decided_in_this_method": false, "net_moment_μB_per_formula_unit": 0.0, "site_moments_μB": {"Ce": [1.01, -1.01]}, "list_of_orders_from_another_structure_or_filling": [{"order": "spins opposed in all of the Ce–Ce pairs at 4.48 Å, half at 5.06 Å, half at 5.32 Å and none at 6.34 Å", "energy_meV_per_magnetic_atom": -230}, {"order": "spins opposed in half of the Ce–Ce pairs at 4.48 Å, half at 5.06 Å, half at 5.32 Å and all at 6.34 Å", "energy_meV_per_magnetic_atom": -215}, {"order": "spins opposed in none of the Ce–Ce pairs at 4.48 Å, all at 5.06 Å, none at 5.32 Å and none at 6.34 Å", "energy_meV_per_magnetic_atom": -100}, {"order": "parallel spins", "energy_meV_per_magnetic_atom": 0}, {"order": "the ground state's order (spins opposed in none of the Ce–Ce pairs at 4.48 Å, all at 5.06 Å, all at 5.32 Å and none at 6.34 Å)", "energy_meV_per_magnetic_atom": 3.2}]}, "ground_state": {"method": "r²SCAN+rVV10", "program": "dft", "energy_above_hull_meV_per_atom": 0}, "notes_on_the_results": {"notes": ["By their coarse meshes of k-points, the list's energies can be several meV off.", "The magnetic order is undecided, since the lowest states are too close to rank with confidence. One of them has a net moment of 1.0 μB per formula unit, and the values are for another. Spins are parallel out to 4.49 Å, and opposed in all of the Ce–Ce pairs at 5.07 Å and in all at 5.32 Å. The spins form alternating (001) layers, 4.0 to 4.3 Å apart. The pairs that Te bridges at over 140° are Ce–Te–Ce at 6.35 Å (145°), all parallel.", "This is the lowest state found from 11 collinear starts. The list's distances and energies, per Ce, are from rougher runs with fewer k-points, on the structure to which parallel spins first relaxed. With the two compared states relaxed and with the full k-points, this state lies 0.1 meV per Ce below parallel spins. The gap depends on the order: in r²SCAN+rVV10 and on the same k-points, another state, with a net moment of 1.0 μB per formula unit, has a gap that is 0.09 eV narrower. The list leaves out further states, from +24 up. In the list, the states at −100, 0 and +3.2 are metals.", "Parallel spins gain 231 meV per Ce on leaving the crystal's symmetry, under which the electrons share a degenerate level's orbitals equally. That comes from filling some of those orbitals rather than others, together with the distortion, and mostly from the filling if the atoms hardly move. The comparison of the orders allows for it.", "Spin–orbit coupling, which the search of orders leaves out, splits an f shell's levels by itself, so the real crystal may gain nothing by distorting.", "The list is from before parallel spins gained 231 meV per Ce, so its differences hold much of that gain, and aren't couplings of the spins.", "Its bands and formation energy have no values with spin–orbit coupling, since the further runs for that didn't find the crystal's gap again, even without the coupling.", "The sizes of their spin moments in μB with the coupling, and in brackets without it, are: Ce 1.01 (1.02)."]}}